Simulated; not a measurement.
{"step": "Ru(EtCp)2* + O* → Ru(EtCp)* + cyclo[C(CH2CH3)(O)CHCHCHCH]*", "abbreviations": {"EtCp": "ethylcyclopentadienyl, C7H9"}, "face": "Ru(10-15)", "about": "Part of a network of reactions for the thermal atomic layer deposition of Ru on itself. The slab was cut from the crystal at rev-vdW-DF2's lattice (a = 2.711, c = 4.276 Å), and is 7.2 Å thick, with its lowest 50% of atoms held. It has narrow (0001) terraces, between steps of both close-packed sorts. In rev-vdW-DF2's tests of this slab with Cl, CO and an adatom, a finer k-mesh than the energies' moved an energy of adsorption by up to 0.01 eV (0.6%), a wider cell (where the site was the same) by 0.01 eV (0.6%), and more held layers by 0.13 eV (7.0%), where the percentages are of those energies' mean size.", "method": "Plane-wave PAW DFT in our DFT code. rev-vdW-DF2 made the structures and vibrations, from starts that learned potentials proposed, and r²SCAN+rVV10, optB88-vdW and RPBE are single points on those structures. optB88-vdW is close kin to rev-vdW-DF2, so their agreement shows little, and RPBE has no dispersion, so it binds large fragments too weakly. A star marks what is adsorbed. Each fragment is alone in its cell on a clean face, where a film that grows is crowded and rough. Energies are electronic, with no zero-point energy unless they say so. The slab is Ru100, with its lowest 50 atoms held, in a cell of 1.69 nm² by 25 Å, with a dipole correction. Its k-mesh is 2×2 shifted for structures and 2×2 shifted for energies, which are extrapolated from a Gaussian smearing of 0.2 eV. Each energy had a search for lower electronic states. rev-vdW-DF2's also tested for a magnet, and the other methods have spin only where it found one. Wavenumbers are with the slab held still, so by the reduced mass the stretch of a bond to one of its atoms is too low, by up to about half where that atom is much the lighter. Reactants and products are each at their lowest found, and apart, from runs that aren't among those timed here. For a metal complex that any cycle doses, a whole silane, H2, O2, O3 and N2O, that is only among the forms in which it lands from the gas. Atoms count as bonded within 1.22 times the sum of their covalent radii plus 0.1 Å, and hollows of different stacking aren't told apart.", "search": "The learned potential PET-MAD began 64 scans, and refined the lowest. Another learned potential climbed from 32 copies of the lowest tops. DFT tried 2 of the lowest paths, and a lower one may exist. Moves between sites and conformers are taken to be faster than the step. One calculator jumped between all these structures, which is the likely cause of any warning on its trajectory's energy.", "known_errors": ["Against 15 barriers of small molecules on Ru, Rh, Ir and NiAl, derived from measurements (three are those of functionals that match molecular beams, one of them RPBE), the mean absolute error was 0.41 eV (46% of the mean size) in rev-vdW-DF2, 0.50 (55%) in r²SCAN+rVV10, 0.35 (39%) in optB88-vdW and 0.16 (18%) in RPBE. On average rev-vdW-DF2 put the 7 from the gas 0.56 eV (77%) too low, the 5 splittings on the surface 0.29 eV (31%) too low and the 3 recombinations 0.28 eV (22%) too high. In rev-vdW-DF2, 29 differences between them of over 0.2 eV (0.87 on average) were 58% off, and 86% had the right sign. So rev-vdW-DF2 missed our pass mark (0.2 eV and 25%, with differences under 50% off and 85% right in sign). RPBE met it. Trends between faces are barely tested. No measured case had a halogen, a precursor or a large ligand, or was on Mo or a silicide.", "In all 26 whole reactions that were checked against tabulated enthalpies (of metal halides, carbonyls and RuO₄), all four methods put the way from the gaseous precursor to the film too far uphill, by a mean 1.6 to 1.9 eV a molecule (47% to 57% of the mean size). Their spread doesn't show this error, and how it's shared among the steps is unknown.", "A random 162 steps were searched again on PET-MAD alone, about three times as hard and from another seed. In rev-vdW-DF2 its top was over 0.1 eV lower (about 14% of a typical barrier) in 24, and that much higher in 11. Only 10 of the lower ones were converged saddles that lead to the products, and those were at most 0.5 eV lower.", "As a test of the program alone, VASP made r²SCAN+rVV10 single points on the same structures for 1099 steps of smaller fragments without spin. Its barriers differed from our DFT code's by a mean 0.004 eV (0.6% of their mean size), and by at most 0.03."], "outcome": "On the lowest proposed path DFT couldn't converge this step's saddle, so the barrier is only an estimate, which may be too high or too low. The top is no stationary point: DFT relaxed it with its reacting coordinates held where PET-MAD's path was highest, and with springs on any other bond within the adsorbate that was about to part. ", "reaction_energy_eV": {"rev-vdW-DF2": -0.99, "r²SCAN+rVV10": -1.03, "optB88-vdW": -1.08, "RPBE": -1.09, "range": "0.10 eV, 10% of their mean size (0.09 eV without RPBE)", "signs": "agree"}, "in_rev-vdW-DF2": {"apart": {"Ru(EtCp)2*": "Ru to 5 Ru; C to 1 Ru (×3); C to 2 Ru (×2); H to 1 Ru", "O*": "O to 2 Ru", "Ru(EtCp)*": "Ru to 5 Ru; C to 1 Ru (×4)", "cyclo[C(CH2CH3)(O)CHCHCHCH]*": "O to 3 Ru; C to 1 Ru (×4)"}, "at_the_top": {"bonds_to_the_slab_Å": {"Ru1–Ru(s)": [2.42, 2.85, 2.94], "C25–Ru(s)": [2.24], "C30–Ru(s)": [2.33], "C32–Ru(s)": [2.13, 2.41], "O34–Ru(s)": [1.97, 2.03, 2.03]}, "own_bonds_Å": {"C2–C6": 1.52, "Ru1–C9": 2.33, "C6–C9": 1.5, "Ru1–C10": 2.29, "C9–C10": 1.43, "Ru1–C12": 2.26, "C10–C12": 1.44, "Ru1–C14": 2.22, "C12–C14": 1.43, "Ru1–C16": 2.25, "C9–C16": 1.43, "C14–C16": 1.44, "C18–C22": 1.52, "C22–C25": 1.5, "Ru1–C26": 2.36, "C25–C26": 1.5, "Ru1–C28": 2.38, "C26–C28": 1.44, "C28–C30": 1.48, "C25–C32": 1.45, "C30–C32": 1.45}, "bader_charge_e": -1.17, "bader_charges_e": {"Ru1": 0.38, "C2": 0.01, "C6": 0.07, "C9": -0.07, "C10": -0.12, "C12": -0.13, "C14": -0.09, "C16": -0.11, "C18": 0.02, "C22": 0.06, "C25": -0.09, "C26": -0.12, "C28": -0.11, "C30": -0.15, "C32": -0.2, "O34": -0.88}, "work_function_eV": {"clean": 4.87, "with_it": 3.92}, "d_band_centre_of_the_bonded_atoms_when_clean_eV": -1.46, "largest_move_of_a_slab_atom_Å": 0.11, "wavenumbers_cm-1": "22 49 55 64 72 82 95 109 125 133 153 173 175 208 216 235 239 283 298 306 320 350 366 373 399 408 413 477 523 550 556 570 621 630 689 725 729 735 754 785 801 802 822 838 862 872 879 900 949 963 969 977 982 1017 1022 1028 1028 1038 1047 1048 1131 1174 1178 1203 1211 1224 1249 1257 1293 1309 1315 1329 1332 1340 1348 1363 1372 1381 1410 1422 1424 1432 1439 1458 2582 2742 2835 2864 2883 2894 2913 2924 2960 2962 2987 3002 3006 3063 3065 3109 3111 3137"}}, "notes": ["Whatever has over nine atoms other than H is in a wider cell than the rest. Each energy is taken against its own cell's clean slab.", "Another path has a saddle in rev-vdW-DF2, at +0.81 eV from this top."], "doubts": ["Some of these results are doubtful; see the notes after them."], "notes_on_the_results": {"doubts": ["Ru(EtCp)2* has a ring that lies on the slab, and holds its Ru by only one carbon, so it's well on the way to splitting.", "Ru(EtCp)* has a ring that lies on the slab, and holds its Ru by only one carbon, so it's well on the way to splitting."]}, "run_times": ["a search for a fragment's poses with the learned potential PET-MAD (133 atoms): 1,521 s on 16 vCPUs (AMD EPYC).", "a search for a step's saddles with the learned potential PET-MAD (134 atoms): 6,249 s on 16 vCPUs (AMD EPYC).", "rev-vdW-DF2 search for a saddle and its ends in our DFT code, with the learned potential PET-MAD choosing the steps (134 atoms): 16,768 s on 16 vCPUs (AMD EPYC).", "rev-vdW-DF2 relaxation of a slab in our DFT code (100 atoms): 60 s on 16 vCPUs (AMD EPYC).", "rev-vdW-DF2 single point on a slab in our DFT code, with a search for lower electronic states, 3 runs (100 to 134 atoms): 44 to 722 s each on 16 vCPUs (AMD EPYC).", "r²SCAN+rVV10 single point on a slab in our DFT code, with a search for lower electronic states, 2 runs (100 to 134 atoms): 226 to 848 s each on 16 vCPUs (AMD EPYC, Intel Xeon).", "optB88-vdW single point on a slab in our DFT code, with a search for lower electronic states, 2 runs (100 to 134 atoms): 54 to 110 s each on 16 vCPUs (AMD EPYC).", "RPBE single point on a slab in our DFT code, with a search for lower electronic states, 2 runs (100 to 134 atoms): 59 to 65 s each on 16 vCPUs (AMD EPYC, Intel Xeon).", "searches for saddles and their ends with a learned potential, and not DFT (134 atoms): 19 s on one shared H100.", "rev-vdW-DF2 force constants of an adsorbate by finite differences in our DFT code, 6 runs (134 atoms): 1,590 to 3,149 s each on 16 vCPUs (AMD EPYC, Intel Xeon)."]}